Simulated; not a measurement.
{"formula": "NiMnIn2O6", "space_group": "P2_1/c", "property": "lattice thermal conductivity", "of": {"temperature_K": 600}, "method": {"name": "the phonons' Boltzmann equation with three-phonon, four-phonon and isotope scattering but none by spins, and wave-like tunnelling between branches, on forces from r²SCAN+U", "program": "The DFT code, phono3py 4.13 and FourPhonon 1.3, with our own scripts for the force constants", "known_error": "In our tests near 300 K, some in PBEsol, crystals that were too anharmonic for this method or had imaginary modes came out at 0.3 to 4 times the measured value."}, "notes": ["The crystal is taken as perfectly ordered, and any mixing of its elements on one kind of site, as in a solid solution, would usually lower the conductivity, and greatly if their masses differ widely.", "The forces are those of the ferromagnetic state that was calculated, at 0 K. Heat that the spins carry is left out, and so is their scattering of phonons. That scattering would lower the lattice's part, above all where the spins are disordered. In our test at 300 K, MnF₂, MnO and MnTe, and NiO and Fe₂O₃ with a U, came out at 0.7 to 1.4 times their measured conductivities, but Cr₂O₃ at 3.4 times.", "Wavevectors q are in the reciprocal axes of the conventional cell.", "The remaining notes are on the crystal's structure and ground state.", "In our tests on oxides, the gap in r²SCAN with a U missed measured ones by 0.5 eV on average, and was about as often too wide as too narrow.", "r²SCAN+U can choose the wrong magnetic order, or give one to a crystal that really has none."], "caution": "Some of these results are doubtful; see the notes after them.", "values": {"conductivity_W_per_m_K": null}, "structure": {"cell": {"a": 5.139, "b": 5.352, "c": 9.136, "beta": 124.02}, "sites": [["Ni", "2a", 0, 0, 0], ["Mn", "2d", 0.5, 0, 0.5], ["In", "4e", 0.2246, 0.0631, 0.7472], ["O", "4e", 0.1406, 0.1896, 0.4377], ["O", "4e", 0.2448, 0.7062, 0.4281], ["O", "4e", 0.3882, 0.0577, 0.2621]], "relaxed_in": "r²SCAN+U (U = 2.4 eV on Ni and 1.7 eV on Mn)", "starting_structure": "a calculated one from the Materials Project"}, "ground_state": {"method": "r²SCAN+U", "program": "dft", "energy_above_hull_meV_per_atom": 43, "magnetic_order": "ferromagnetic"}, "notes_on_the_results": {"notes": ["The conductivity isn't settled, since at 600 K the calculated widths of its phonons are on average 8.2% of their frequencies, and we trust this perturbation theory only up to 8%. The fitted force constants give no imaginary phonon.", "The solution itself came to 1.93 W/(m K), as a mean over directions. That and the figures below may be far off, and count as no values. In our tests, crystals that were too anharmonic mostly came out at 0.4 to 0.9 times their measured conductivities, but CuI at 4 times. The force constants were fitted to the forces in 70 randomly displaced supercells, with Born charges found by perturbation theory with PBEsol+U, on the crystal as relaxed in that, with a U of 3.9 eV on Mn and 6.2 eV on Ni.", "By direction, the solution came to 1.83 W/(m K) along a, 2.28 along b and 1.73 along c, and its principal values are 1.68, 1.83 and 2.28. The lowest lies along the normal to a and b.", "The heat capacity is 3.70 MJ/(m³ K). In displacements as large as classical thermal motion's, the cubic forces are 20% of the harmonic ones. The strongest bonds set that figure, which says little of a loosely held atom. Over all the modes, most of which carry little heat, the phonons' widths are on average 8.2% of their frequencies. Four-phonon collisions make 22% of the scattering of those that carry the heat.", "Half of the heat is carried by phonons below 63 cm⁻¹, and nine tenths below 335, in a spectrum that reaches 669. Half is carried by free paths of over 10 nm, in modes that hold 0.32% of the heat capacity. Half is carried by phonons that are faster than 3.2 km/s, and half by those that live longer than 2.7 ps. These medians follow whichever modes still carry the heat, so more scattering can raise them.", "By frequency, in steps of 100 cm⁻¹ from zero, the shares of the heat are 73, 9, 7, 3, 2 and 4%, with 2% above 600. By branch, counted from the lowest at each wavevector, the first 6 carry 22, 22, 27, 2, 1 and 1%, and the other 54 together 26%.", "These are the 8 modes with the largest shares of the heat on this mesh of 315 wavevectors, each with its number of equivalent wavevectors, its frequency, speed and lifetime, and their joint share: branch 3 at q = (0, 1/7, 0), ×2, 64 cm⁻¹, 6.8 km/s, 12 ps, 11.9%; branch 3 at q = (1/9, 0, −1/5), ×2, 54 cm⁻¹, 6.4 km/s, 6.4 ps, 4.5%; branch 1 at q = (0, 0, 1/5), ×2, 30 cm⁻¹, 3.3 km/s, 19 ps, 3.9%; branch 2 at q = (1/9, 1/7, −1/5), ×4, 44 cm⁻¹, 3.5 km/s, 5.7 ps, 2.3%; branch 3 at q = (0, 0, 1/5), ×2, 50 cm⁻¹, 5.2 km/s, 4.5 ps, 2.3%; branch 1 at q = (0, 1/7, 0), ×2, 32 cm⁻¹, 3.5 km/s, 8.9 ps, 2.3%; branch 2 at q = (1/9, 1/7, 0), ×4, 45 cm⁻¹, 3.4 km/s, 5.7 ps, 2.2%; branch 1 at q = (1/9, 0, −1/5), ×2, 27 cm⁻¹, 3.2 km/s, 12 ps, 2.2%. The modes nearest Γ also stand for the longer waves that the mesh misses, so their shares, and those of the lowest frequencies, depend on the mesh. The four-phonon rates are sampled at random, so the lifetime and share of a mode that is scattered mostly that way can be far off.", "It would be 21% higher without four-phonon scattering, the same with one isotope of each element, and the same by relaxation times, which treat every collision as resisting the flow. Tunnelling between modes gives 37% of it, or 0.72 W/(m K), which is left out of the shares of the heat above. Our own correction for the longest sound waves, which phono3py's mesh samples poorly, gives 13% of the conductivity. In grains of 100 nm, whose walls scatter every phonon, it is 1.71 W/(m K), or 89% as much. Of the heat in those grains, tunnelling aside, half is carried below 65 cm⁻¹ and nine tenths below 401, and the lowest three branches carry 65%. With the bulk crystal's tunnelling, the conductivity within such a grain is 1.68 W/(m K) along a, 1.92 along b and 1.54 along c. Tunnelling isn't calculated again for the mean values without four-phonon scattering, with one isotope of each element and in grains, but is held at 0.72 W/(m K).", "By the fitted force constants, the lowest optical mode at Γ is 83 cm⁻¹, with 75% of its kinetic energy on In and 16% on O; and the lowest mode of the waves that double the cell, at q = (0, 0, 1/2), is 69 cm⁻¹, moving the atoms mostly along a, with 62% of its kinetic energy on In, 19% on O and 10% on Ni.", "At 600 K its phonons are strongly damped. Heat then also shifts their frequencies, which is left out, and can change the value by a third or more.", "A separate calculation of its harmonic spectrum, by frozen waves, found no imaginary mode at its own wavevectors."]}, "run_times": {"this_property": ["Drawing of randomly displaced supercells: 2 s on 4 vCPUs (AMD EPYC).", "r²SCAN+U single point, 74 runs (spin-polarised): from 29 s (60 atoms, 12 k-points) to 3.0 min (100 atoms, 18 k-points) on 16 vCPUs, summing to 79 min.", "PBEsol+U single point, 2 runs (20 atoms, spin-polarised): 14 s (54 k-points) and 82 s (200 k-points) on 4 vCPUs (Intel Xeon).", "PBEsol+U relaxation (20 atoms, 54 k-points, spin-polarised, 4 steps): 28 s on 4 vCPUs (Intel Xeon Platinum 8488C).", "PBEsol+U single point with band energies (20 atoms, 200 k-points, bands at 105 k-points, spin-polarised): 4 s on one H100 GPU.", "PBEsol+U single point with band energies, 2 runs (20 atoms, 200 k-points, spin-polarised): 47 s (bands at 20 k-points) and 87 s (bands at 60 k-points) on 4 vCPUs (Intel Xeon Platinum 8488C).", "PBEsol+U DFPT permittivity and Born charges with their ground state (20 atoms, 72 k-points, 384-point k-mesh for the field's response in a reduced basis, spin-polarised): 2.8 min on one H100 GPU.", "phono3py and FourPhonon, phonon Boltzmann transport with three-phonon scattering and randomly sampled four-phonon processes, after a fit of force constants to given forces (20 atoms, 315 three-phonon q-points): 6.2 min on 16 vCPUs (AMD EPYC).", "Together these used 23 vCPU-hours and 2.9 min of an H100."]}}